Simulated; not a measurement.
{"formula": "LaCu4", "space_group": "I4/mmm", "property": "orbital make-up of the electronic states", "method": {"name": "r²SCAN, with Löwdin's projections of the states", "program": "our DFT code", "known_error": "In our tests on 61 crystals, our DFT code and VASP agreed within 0.05 eV on a centre and 1 point on a share nine times in ten, but another choice of orbitals often changes a share by 10 to 60% of itself, and typically moves a centre by 0.1 eV, or by 0.3 for an early metal's d and 0.7 for a metal's p."}, "notes": ["Our DFT code projects the states on free atoms' orbitals, made orthogonal by Löwdin's method, and our own script averages over energy, so counts and shares are approximate.", "A shell's centre is the mean energy of the middle 80% of its filled states, over all its element's atoms, and its marks are the means around their 10% and 90% points. Its count includes its share of the bonds, so a formally empty shell has one too.", "Energies are from the Fermi level, and states are counted down to −12 eV, or −17 for La 5d. A shell may have gaps between its marks, so its centre is a mean and needn't be a level. Weight in a distant band can pull a mark far out, and the centre too.", "Densities of states are of both spins, and are converged to about 5%, except beside narrow peaks and in dips. Those at the Fermi level are averaged over about 0.1 eV, so beside a steep edge they take in its tail.", "The d shell of La is wide enough to take in part of the neighbours' states, so its weight in the filled states and at the Fermi level can be too high.", "The f shell of La is empty in the free atom, so its count is mixed in from other states, and its weight in the filled states and at the Fermi level depends much on the projection."], "caution": "Some of these results are doubtful; see the notes after them.", "values": {"filled_shells": {"La 5d": {"electrons_per_atom": 2.4, "centre_eV": -2.58, "lower_mark_eV": -5.2, "upper_mark_eV": -0.2}, "La 4f": {"electrons_per_atom": 0.2, "centre_eV": -2.11, "lower_mark_eV": -4.1, "upper_mark_eV": -0.2}, "Cu 3d": {"electrons_per_atom": 9.8, "centre_eV": -3.1, "lower_mark_eV": -4.1, "upper_mark_eV": -2.0}}, "states_at_the_fermi_level_per_eV_per_atom": 0.5, "mean_states_per_eV_per_atom_in_ranges_from_the_fermi_level": {"−1.5 to 0 eV": 0.43, "−0.3 to 0 eV": 0.49, "0 to 0.3 eV": 0.52, "0 to 1.5 eV": 0.67}, "shares_at_the_fermi_level_percent": {"La 5d": 43, "Cu 3d": 14, "La 4f": 4, "the rest": 40}, "states_at_the_fermi_level_per_eV_per_atom_of_its_element": {"La 5d": 1.07, "La 4f": 0.096, "Cu 3d": 0.089}}, "structure": {"cell": {"a": 4.159, "c": 9.834}, "sites": [["La", "2a", 0, 0, 0], ["Cu", "4d", 0, 0.5, 0.25], ["Cu", "4e", 0, 0, 0.3773]], "relaxed_in": "r²SCAN", "starting_structure": "a calculated one from the Alexandria database"}, "ground_state": {"method": "r²SCAN", "program": "our DFT code", "energy_above_hull_meV_per_atom": 53, "magnetic_order": "none"}, "notes_on_the_results": {"notes": ["Within 1.5 eV of the Fermi level the density of states, per eV and atom and averaged over about 0.1 eV, is highest (0.91) at +0.95 eV. Within 1.5 eV of the Fermi level it is lowest (0.29) at −0.50 eV.", "The rest of the states lies in shells that aren't named, such as most elements' outer s, or in no orbital, as between the atoms. At the Fermi level it is so large that the named shells are a poor description. Most metals' empty p shells aren't projected on, so their neighbours' counts and shares take in part of that weight.", "The remaining notes are on the crystal's structure and ground state.", "Another structure of this formula, a measured one (COD 1524922) in space group I-4m2, lies 45 meV per atom below the crystal."]}, "run_times": {"this_property": ["Our DFT code, r²SCAN single point with density of states (5 atoms, 9×9×9 k-mesh, 17×17×17 k-mesh for the density of states): 58 s on 4 vCPUs (Intel Xeon)."]}}